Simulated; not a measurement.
{"material": "amorphous Hf₅₂La₄₀Al₈ oxide", "family": "amorphous high-κ oxides", "design": {"base": "Hf", "second": "La", "second_percent": 40, "third": "Al", "third_percent": 8, "fourth": null, "fourth_percent": 0, "nitrogen": 0}, "nominal_atomic_percent": {"Al": 2.9, "Hf": 18.84, "La": 14.49, "O": 63.77}, "method": "The learned potential PET-MAD-S 1.6 cooled 6 melts of about 101 atoms (starting temperature 4400 to 4500 K) at 97 to 99 K/ps, with its pressure corrected to DFT's, to 45% of their starting temperature, and then to 300 K in a few ps. r²SCAN+rVV10 then relaxed each glass's atoms and volume at 0 K. Springs kept the hot anions from pairing. So fast a quench leaves more disorder than a real glass has, and the composition may really crystallise or unmix. VASP then calculated the cells in r²SCAN+rVV10 at one k-point, without spin. A cell counts as relaxed if no force is over 0.15 eV/Å. A learned potential proposes how the ions follow a strain or a field, and directions in which it slides are pinned. That can leave one cell's modulus a fifth too high. The moduli are Voigt's averages, an upper bound. Neighbours are counted within 1.32 times the cation's usual distance to its three nearest anions, and their means are over the cations. The mean bond length averages each kind of bond's median. The formation energy is from the elements' crystals and molecules, whose runs had their own cutoff and k-meshes, with no correction. The electrons' responses are plain r²SCAN's. The spectrum is of independent electrons on a finer mesh, with the empty bands raised by HSE06's shift. Tauc's line is fitted where α is 30,000 to 200,000 per cm, and no gap is given where it ends well below the cells' lowest transitions. The index is at 633 nm, from ε∞ in a finite field, with that spectrum's dispersion.", "check_against_measurements": {"summary": "Against measurements on dense films and bulk glasses of oxides and oxynitrides, this method's mean error, and its root-mean-square error in a change, were: density 1% low and 5% (45 cases); Young's modulus 18% low and 21% (29 cases); index 1% high and 3% (34 cases); dielectric constant κ 3% low and 37% (76 cases); Tauc gap 13% low and 23% (31 cases, and 1 with no value). Over amorphous materials of all sorts, they were 1% high and 2% for 50 bond lengths, and 1% high and 13% for 53 coordination numbers. No formation energy or thermal conductivity was compared.", "properties": {"density": {"bar": "met", "least_change_taken_as_resolved": "12%"}, "Young's modulus": {"bar": "missed, with an error in a change of 21% (23% among films), against a bar of 11% and 64% for predicting no change", "least_change_taken_as_resolved": "26%"}, "refractive index": {"bar": "missed, with an error in a change of 4.1% among films, against a bar of 3.5% and 19% for predicting no change", "least_change_taken_as_resolved": "7%"}, "dielectric constant κ": {"bar": "missed, with an error in a change of 37% (45% among films), against a bar of 15% and 90% for predicting no change", "least_change_taken_as_resolved": "57%"}, "Tauc gap": {"bar": "missed, with an error in a change of 23%, against a bar of 9% and 39% for predicting no change", "least_change_taken_as_resolved": "26%"}, "mean bond length": {"bar": "missed, with an error in a change of 2.7% among films, against a bar of 2% and 22% for predicting no change", "least_change_taken_as_resolved": "4%"}, "mean coordination number": {"bar": "missed, with an error in a change of 13% (15% among films), against a bar of 10% and 69% for predicting no change", "least_change_taken_as_resolved": "17%"}}}, "known_limit": "In the comparison with measurements, five of nine films with much La or Zr had a calculated κ of 1.6 to 1.8 times the measured one, though two of LaLuO₃ had a third too little. So a rise in κ that comes from adding either may not be real.", "density_g_per_cm3": {"mean": 7.506, "standard_error": 0.082, "cells": 6}, "youngs_modulus_gpa": {"mean": 112.181, "standard_error": 5.345, "cells": 6}, "refractive_index": {"mean": 2.035, "standard_error": 0.005, "cells": 4}, "static_dielectric_constant": {"mean": 19.506, "standard_error": 0.235, "cells": 4}, "tauc_gap_ev": {"mean": 5.455, "standard_error": 0.046, "cells": 4}, "mean_coordination": {"mean": 6.314, "standard_error": 0.065, "cells": 6}, "mean_bond_length_angstrom": {"mean": 2.249, "standard_error": 0.005, "cells": 6}, "formation_energy_ev_per_atom": {"mean": -3.725, "standard_error": 0.005, "cells": 6}, "reuss_lower_bound_on_youngs_modulus_gpa": 104.573, "neighbours": {"Al": {"O": {"number": 4.222, "median_distance_angstrom": 1.772}}, "Hf": {"O": {"number": 6.07, "median_distance_angstrom": 2.086}}, "La": {"O": {"number": 7.057, "median_distance_angstrom": 2.489}}, "O": {"Al": {"number": 0.196, "median_distance_angstrom": 1.772}, "Hf": {"number": 1.788, "median_distance_angstrom": 2.086}, "La": {"number": 1.605, "median_distance_angstrom": 2.489}}}, "spectrum": {"note": "Near and below the gap it includes the defect states that so fast a quench leaves.", "photon_energy_ev": [4.5, 5.0, 5.5, 6.0, 6.5, 7.0, 7.5, 8.0, 8.5], "epsilon_2": [0.0, 0.004, 0.063, 0.388, 1.395, 2.985, 4.133, 4.537, 4.743]}, "notes_on_the_results": {"remarks": ["HSE06's highest filled and lowest empty levels at Γ, which may be a defect's, lie 5.21, 4.89, 5.06, 5.34 eV apart in the cells. It puts the six levels on each side of the gap 1.13 eV further apart, on average, than r²SCAN does.", "Tauc's line is fitted to the cells' mean r²SCAN spectrum of independent electrons, raised by that much, where α is 30,000 to 200,000 cm⁻¹. α first reaches 10,000 cm⁻¹ at 5.60 eV and 100,000 cm⁻¹ at 6.30 eV.", "The cells' own indices are 2.032, 2.040, 2.023, 2.046, and those cells' mean density is 7.603 g/cm³."]}, "run_times": ["melt and quench on the learned potential PET-MAD-S 1.6 (with VASP's single points, to correct its pressure), 6 runs (97 to 102 atoms): 9,410 to 12,057 s each on 4 vCPUs (AMD EPYC).", "r²SCAN+rVV10 relaxation in VASP, 6 runs (97 to 102 atoms): 642 to 1,623 s each on 16 vCPUs (AMD EPYC, Intel Xeon).", "r²SCAN response to a field in VASP, 4 runs (97 to 102 atoms): 1,830 to 4,973 s each on 16 vCPUs (AMD EPYC).", "r²SCAN+rVV10 force constants in VASP, 4 runs (97 to 102 atoms): 1,244 to 1,667 s each on 16 vCPUs (AMD EPYC).", "r²SCAN+rVV10 elastic constants in VASP, 6 runs (97 to 102 atoms): 1,741 to 2,654 s each on 16 vCPUs (AMD EPYC, Intel Xeon).", "HSE06 levels in VASP, 4 runs (97 to 102 atoms): 216 to 763 s each on 16 vCPUs (AMD EPYC).", "r²SCAN optical spectrum in VASP, 4 runs (97 to 102 atoms): 923 to 2,416 s each on 16 vCPUs (AMD EPYC, Intel Xeon)."]}